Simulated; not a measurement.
{"subject": "GaAlAs₂ with C on 12.5% of the Ga sites (1.4×10²¹ cm⁻³)", "series": ["Dopants on 12.5% of the Ga sites of GaAlAs₂ (1.4×10²¹ cm⁻³)", "C on Ga in GaAlAs₂"], "host": {"name": "GaAlAs₂", "space_group": "P-4m2", "conventional_vectors_ang": {"a": [0.0, -4.014, 0.0], "b": [4.014, 0.0, 0.0], "c": [0.0, 0.0, 5.669]}, "about": "Its lattice was relaxed beforehand in our DFT code, with r²SCAN. It's an ordered model of an alloy whose real crystals are usually disordered.", "conduction_edge_at": "R", "valence_edge_at": "Γ"}, "cell": {"about": "One neutral dopant in a periodic cell with the undoped lattice, so the dopants form an ordered array, all of them substitutional, with no pairs, clusters or compensating defects. It doesn't show whether so much can be dissolved, or how much of it would be active in a real sample. In particular, one neutral dopant can't form a negative DX centre by taking another's electron.", "formula": "Ga7Al8As16C", "nearest_dopants_apart_ang": 9.8, "vectors_ang": [[0.0, 8.028, 5.669], [8.028, 0.0, -5.669], [-8.028, 0.0, -5.669]]}, "structure": {"method": "r²SCAN in VASP 6.6.1 (our patched build), on a k-mesh of 3×3×3, through Γ, with our own optimiser. PBEsol first relaxed 6 starts with no symmetry in a cell of 64 atoms: the dopant on its site, with its neighbours moved out or in, with a bond broken in either of two ways, and shaken. r²SCAN then relaxed the lowest few there, each with the symmetry that it nearly had, and the best once more with no symmetry and a bond stretched. The lowest, and up to three others that might be lower at this concentration, were then relaxed in this cell. A form with less symmetry is taken only if it's lower by about 0.03 eV. In r²SCAN, a dopant whose valence differs from the replaced atom's began with a moment, and unless one is given lost it, or was lower without it. A hybrid's own relaxation, which wasn't run, might trap a carrier that this leaves free.", "site": "Ga site, beside 4 As", "point_group": "-42m", "keeps_the_site's_symmetry": true, "dopant's_move_ang": 0.0, "bonds_ang": ["As 2.165", "As 2.165", "As 2.165", "As 2.165"], "the_replaced_atom's_bonds_ang": ["As 2.460", "As 2.460", "As 2.460", "As 2.460"], "atoms_near_the_dopant_ang": ["C 0.000 0.000 0.000", "As 0.000 1.767 1.251", "As -1.767 0.000 -1.251", "As 1.767 0.000 -1.251", "As 0.000 -1.767 1.251", "Al 1.986 1.950 2.778", "Al -1.950 1.986 -2.778", "Al 1.950 1.986 -2.778", "Al -1.986 -1.950 2.778", "Al -1.986 1.950 2.778", "Al -1.950 -1.986 -2.778", "Al 1.950 -1.986 -2.778", "Al 1.986 -1.950 2.778", "Ga 3.934 0.000 0.025", "Ga -3.934 0.000 0.025", "Ga 0.000 3.934 -0.025", "Ga 0.000 -3.934 -0.025"]}, "lattice_strain": {"method": "r²SCAN in VASP 6.6.1 (our patched build): the doped cell's stress, less the undoped cell's and corrected for the plane waves' cutoff and the forces left on its atoms, over the host's stiffness. This is the strain that would free the cell, to first order, averaged over the dopant's orientations. It includes the free carriers' own effect. The bands below are at the undoped lattice, and the gap's further change is the undoped host's under this strain, in r²SCAN.", "known_error": "Against measured lattices, for 17 dopants in Si, Ge, diamond, GaAs, GaSb and two oxides, the median error in the strain over the dopants' density was 0.25 Å³, or 9%, with every sign right, which passed our check. In those oxides, Nb's in SrTiO₃ was 1% too large, and Sn's in In₂O₃ 37% too small. It has no layered host. ", "mean_linear_strain_percent": -0.88, "by_axis_percent": {"across c": -0.857, "along c": -0.927}, "linear_strain_over_the_dopants'_density_ang3": -6.43, "gap's_further_change_eV": 0.087}, "bands": {"method": "Each method is a self-consistent run in VASP 6.6.1 (our patched build) on the structure above, with a Gaussian smearing of 0.08 eV and no spin–orbit coupling. Our own script unfolds its orbitals by projecting them on the host's Bloch states. A doped cell's band edge is where most of the weight of the host's edge state has gone, so the dopant's own states may lie in the gap beyond it. Where the dopant splits degenerate states, an edge or valley is the mean of those that fold onto one k-point of the cell. Changes are from the same cell with no dopant, and an edge's own shift is against the mean potential at the cores of the host's atoms beyond the dopant's neighbours. A share on an atom is that of the weight within all the atoms' spheres. Carriers count as free where over half of their orbital (or 35%, if that gives a whole number of them) lies on the host's few states nearest the edge, or nearly all on its nearest dozen, and the edge itself holds some. Two filled orbitals that share one such state evenly count as one. The plane waves reach 430 eV, with the PAW files Al_GW, As_GW, C_GW and Ga_d_GW. Levels are from the doped cell's valence edge, and their ranges are over the k-points that were run. The dopant's own are the states with over a quarter of their weight on it, within the energies that were looked at. For these levels, an edge that isn't well defined is taken as the undoped cell's, aligned by the potential at the cores, or, in a cell with no free carriers or partly filled band, as its lowest empty level, if that is higher.", "known_error": "Which of a dopant's carriers are bound, and its own levels, weren't checked against measurements, and one dopant in a cell can't be a mixture of charge states. Mo on 6.25% of In₂O₃'s In sites has no free electrons here in HSE06, though measured Mo-doped films have 2 to 5×10²⁰ cm⁻³. In our tests on F in ZnO and Al in Si, a cutoff of 620 eV with finer grids moved the meta-GGAs' change of gap, Fermi level and mass by at most 1%. For Al in 54 atoms of Si, a finer k-mesh moved HSE06's by 3%, 1% and under 1%. The array's shape matters. For 147 dopants in two shapes of cell, scaled to one concentration, r²SCAN's change of gap differed by a median of 0.012 eV (28% of it), and for one in ten by over 0.04 eV, or more than its own size. ", "HSE06, a screened hybrid": {"k_mesh": "2×2×2, shifted off Γ", "spin": "It was started with a moment, and the array's moments are all parallel. An edge's level is the two spins' mean.", "outcome": "The dopant mixes so strongly with the host's conduction band that its electrons are neither clearly free nor clearly bound, so they are given no number, Fermi level or mass.", "moment_bohr_magnetons": {"in_the_dopant's_sphere": 0.06, "in_its_neighbours'": 0.1}, "undoped_gap_eV": 1.824, "conduction_edge": {"note": "It isn't well defined, since the dopant spreads its weight over levels that lie well apart.", "split_in_the_majority_spin_between": [{"shift_eV": -1.177, "weight_percent": 28}, {"shift_eV": -0.097, "weight_percent": 46}, {"shift_eV": 0.677, "weight_percent": 14}]}, "valence_edge": {"shift_eV": -0.012, "weight_kept_percent": 93, "on_the_dopant_percent": 1.1, "minority_spin_over_majority_eV": 0.015}, "next_valleys": [{"band": "conduction", "at": "Γ", "from_the_edge_when_undoped_eV": 0.049, "change_eV": null}, {"band": "conduction", "at": "0.94 of the way from Γ to M", "from_the_edge_when_undoped_eV": 0.254, "change_eV": null}], "impurity_bands_in_the_gap": [{"spin": "majority", "range_at_its_few_k_points_eV": [0.66, 1.46], "on_the_dopant_percent": 21, "on_its_neighbours_percent": 37, "can_hold_electrons": 1}, {"spin": "minority", "range_at_its_few_k_points_eV": [0.89, 1.73], "on_the_dopant_percent": 20, "on_its_neighbours_percent": 34, "can_hold_electrons": 1}], "energies_looked_at_eV": [-1.1, 4.6], "notes": ["Its k-mesh is too coarse to give a wide band's mean level or filling, and may part one such band into several entries."]}, "r²SCAN, a meta-GGA": {"k_mesh": "6×6×6, shifted off Γ", "spin": "It was started with a moment, and lost it.", "outcome": "The dopant mixes so strongly with the host's conduction band that its electrons are neither clearly free nor clearly bound, so they are given no number, Fermi level or mass.", "undoped_gap_eV": 1.448, "conduction_edge": {"note": "It isn't well defined, since the dopant spreads its weight over levels that lie well apart.", "split_between": [{"shift_eV": -0.977, "weight_percent": 30}, {"shift_eV": -0.095, "weight_percent": 46}, {"shift_eV": 0.693, "weight_percent": 13}]}, "valence_edge": {"shift_eV": -0.02, "weight_kept_percent": 94, "on_the_dopant_percent": 1.0}, "next_valleys": [{"band": "conduction", "at": "Γ", "from_the_edge_when_undoped_eV": 0.074, "change_eV": null}, {"band": "conduction", "at": "0.94 of the way from Γ to M", "from_the_edge_when_undoped_eV": 0.303, "change_eV": null}], "impurity_bands_in_the_gap": [{"mean_eV": 1.14, "range_eV": [0.49, 1.31], "filled_percent": 51, "on_the_dopant_percent": 20, "on_its_neighbours_percent": 36, "can_hold_electrons": 2}], "energies_looked_at_eV": [-1.2, 4.3], "notes": ["It may also have a state with a moment, as another method does. Their energies weren't compared."]}, "TASK, a meta-GGA made for band gaps": {"k_mesh": "6×6×6, shifted off Γ", "spin": "It was started with a moment, and the array's moments are all parallel. An edge's level is the two spins' mean.", "outcome": "The dopant mixes so strongly with the host's conduction band that its electrons are neither clearly free nor clearly bound, so they are given no number, Fermi level or mass.", "moment_bohr_magnetons": {"cell": 0.71, "in_the_dopant's_sphere": 0.12, "in_its_neighbours'": 0.14}, "undoped_gap_eV": 1.993, "conduction_edge": {"note": "It isn't well defined, since the dopant spreads its weight over levels that lie well apart.", "split_in_the_majority_spin_between": [{"shift_eV": -1.268, "weight_percent": 27}, {"shift_eV": -0.131, "weight_percent": 45}, {"shift_eV": 0.631, "weight_percent": 16}]}, "valence_edge": {"shift_eV": 0.0, "weight_kept_percent": 94, "on_the_dopant_percent": 1.0, "minority_spin_over_majority_eV": 0.026}, "next_valleys": [{"band": "conduction", "at": "Γ", "from_the_edge_when_undoped_eV": 0.159, "change_eV": null}, {"band": "conduction", "at": "0.94 of the way from Γ to M", "from_the_edge_when_undoped_eV": 0.352, "change_eV": null}], "impurity_bands_in_the_gap": [{"spin": "majority", "mean_eV": 1.31, "range_eV": [0.72, 1.46], "filled_percent": 86, "on_the_dopant_percent": 22, "on_its_neighbours_percent": 40, "can_hold_electrons": 1}, {"spin": "minority", "mean_eV": 1.56, "range_eV": [0.95, 1.73], "filled_percent": 14, "on_the_dopant_percent": 22, "on_its_neighbours_percent": 38, "can_hold_electrons": 1}], "energies_looked_at_eV": [-1.1, 5.0]}, "LAK, a meta-GGA made for gaps and bonding": {"k_mesh": "6×6×6, shifted off Γ", "spin": "It was started with a moment, and the array's moments are all parallel. An edge's level is the two spins' mean.", "outcome": "The dopant mixes so strongly with the host's conduction band that its electrons are neither clearly free nor clearly bound, so they are given no number, Fermi level or mass.", "moment_bohr_magnetons": {"cell": 0.74, "in_the_dopant's_sphere": 0.1, "in_its_neighbours'": 0.15}, "undoped_gap_eV": 1.808, "conduction_edge": {"note": "It isn't well defined, since the dopant spreads its weight over levels that lie well apart.", "split_in_the_majority_spin_between": [{"shift_eV": -1.166, "weight_percent": 27}, {"shift_eV": -0.118, "weight_percent": 45}, {"shift_eV": 0.604, "weight_percent": 15}]}, "valence_edge": {"shift_eV": -0.015, "weight_kept_percent": 93, "on_the_dopant_percent": 1.0, "minority_spin_over_majority_eV": 0.025}, "next_valleys": [{"band": "conduction", "at": "Γ", "from_the_edge_when_undoped_eV": 0.142, "change_eV": null}, {"band": "conduction", "at": "0.94 of the way from Γ to M", "from_the_edge_when_undoped_eV": 0.247, "change_eV": null}], "impurity_bands_in_the_gap": [{"spin": "majority", "mean_eV": 1.23, "range_eV": [0.66, 1.38], "filled_percent": 87, "on_the_dopant_percent": 21, "on_its_neighbours_percent": 38, "can_hold_electrons": 1}, {"spin": "minority", "mean_eV": 1.51, "range_eV": [0.9, 1.69], "filled_percent": 13, "on_the_dopant_percent": 20, "on_its_neighbours_percent": 36, "can_hold_electrons": 1}], "energies_looked_at_eV": [-1.2, 4.5]}}, "run_times": ["PBEsol relaxation of a doped cell in VASP, 6 runs (64 atoms): 203 to 597 s each on 8 vCPUs (AMD EPYC, Intel Xeon).", "r²SCAN relaxation of a doped cell in VASP, 2 runs (64 atoms): 1,777 to 5,186 s each on 32 vCPUs (AMD EPYC, Intel Xeon).", "r²SCAN relaxation of a doped cell in VASP, 2 runs (32 atoms): 485 to 1,224 s each on 16 vCPUs (Intel Xeon).", "r²SCAN bands of the doped cell in VASP, 2 runs (32 atoms): 435 to 1,286 s each on 32 vCPUs (AMD EPYC).", "r²SCAN stress of the doped cell in VASP (32 atoms): 1,620 s on 32 vCPUs (AMD EPYC).", "r²SCAN stress of the undoped cell in VASP (32 atoms): 920 s on 16 vCPUs (AMD EPYC).", "r²SCAN bands of the undoped cell in VASP (32 atoms): 446 s on 32 vCPUs (AMD EPYC).", "r²SCAN bands of the undoped cell with carriers in a uniform background in VASP (32 atoms): 419 s on 32 vCPUs (Intel Xeon).", "TASK bands of the doped cell in VASP (32 atoms): 715 s on 32 vCPUs (AMD EPYC).", "TASK bands of the undoped cell in VASP (32 atoms): 707 s on 32 vCPUs (Intel Xeon).", "LAK bands of the doped cell in VASP (32 atoms): 700 s on 32 vCPUs (AMD EPYC).", "LAK bands of the undoped cell in VASP (32 atoms): 445 s on 32 vCPUs (AMD EPYC).", "HSE06 bands of the doped cell in VASP (32 atoms): 2,209 s on 32 vCPUs (Intel Xeon).", "HSE06 bands of the undoped cell in VASP (32 atoms): 983 s on 32 vCPUs (AMD EPYC)."]}